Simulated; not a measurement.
{"formula": "MgCu3Ga3", "space_group": "R-3", "property": "orbital make-up of the electronic states", "method": {"name": "r²SCAN, with Löwdin's projections of the states", "program": "our DFT code", "known_error": "In our tests on 61 crystals, our DFT code and VASP agreed within 0.05 eV on a centre and 1 point on a share nine times in ten, but another choice of orbitals often changes a share by 10 to 60% of itself, and typically moves a centre by 0.1 eV, or by 0.3 for an early metal's d and 0.7 for a metal's p."}, "notes": ["Our DFT code projects the states on free atoms' orbitals, made orthogonal by Löwdin's method, and our own script averages over energy, so counts and shares are approximate.", "A shell's centre is the mean energy of the middle 80% of its filled states, over all its element's atoms, and its marks are the means around their 10% and 90% points. Its count includes its share of the bonds, so a formally empty shell has one too.", "Energies are from the Fermi level, and states are counted down to −12 eV, or −17 for Ga 4s and Ga 4p. A shell may have gaps between its marks, so its centre is a mean and needn't be a level. Weight in a distant band can pull a mark far out, and the centre too.", "Densities of states are of both spins, and are converged to about 5%, except beside narrow peaks and in dips. Those at the Fermi level are averaged over about 0.1 eV, so beside a steep edge they take in its tail.", "The rest of the states lies in shells that aren't named, such as most elements' outer s, or in no orbital, as between the atoms. Most metals' empty p shells aren't projected on, so their neighbours' counts and shares take in part of that weight."], "values": {"filled_shells": {"Cu 3d": {"electrons_per_atom": 9.7, "centre_eV": -3.57, "lower_mark_eV": -4.5, "upper_mark_eV": -2.6}, "Ga 4s": {"electrons_per_atom": 1.2, "centre_eV": -6.83, "lower_mark_eV": -9.7, "upper_mark_eV": -2.0}, "Ga 4p": {"electrons_per_atom": 2.6, "centre_eV": -3.49, "lower_mark_eV": -7.7, "upper_mark_eV": -0.7}}, "states_at_the_fermi_level_per_eV_per_atom": 0.22, "mean_states_per_eV_per_atom_in_ranges_from_the_fermi_level": {"−1.5 to 0 eV": 0.32, "−0.3 to 0 eV": 0.23, "0 to 0.3 eV": 0.23, "0 to 1.5 eV": 0.19}, "shares_at_the_fermi_level_percent": {"Ga 4p": 60, "Cu 3d": 15, "Ga 4s": 7, "the rest": 18}, "states_at_the_fermi_level_per_eV_per_atom_of_its_element": {"Cu 3d": 0.077, "Ga 4s": 0.037, "Ga 4p": 0.31}}, "structure": {"cell": {"a": 7.231, "c": 14.48}, "sites": [["Mg", "6c", 0, 0, 0.1709], ["Cu", "18f", 0.0022, 0.3026, 0.5462], ["Ga", "18f", 0.0019, 0.6627, 0.2883]], "relaxed_in": "r²SCAN", "starting_structure": "a calculated one from the Alexandria database"}, "ground_state": {"method": "r²SCAN", "program": "our DFT code", "energy_above_hull_meV_per_atom": 49, "magnetic_order": "none"}, "notes_on_the_results": {"notes": ["Within 1.5 eV of the Fermi level the density of states, per eV and atom and averaged over about 0.1 eV, is highest (0.42) at −1.40 eV. Within 1.5 eV of the Fermi level it is lowest (0.14) at +0.90 eV."]}, "run_times": {"this_property": ["Our DFT code, r²SCAN single point with density of states (14 atoms, 6×6×6 k-mesh, 12×12×12 k-mesh for the density of states): 38 s on 16 vCPUs (AMD EPYC)."]}}